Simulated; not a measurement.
{"formula": "BiNbO4", "space_group": "P-1", "property": "large polarons", "method": {"name": "r²SCAN, by Fröhlich's model and Feynman's solution of it, from the band masses, the Born charges and the vibrations at Γ", "program": "dft", "known_error": "In our tests on six simple semiconductors and halides, the electrons' coupling lay within 20% of the value that follows from measurements in five (listed by Devreese, arXiv:cond-mat/0004497) and was half of it in CuCl (whose measured phonon we took from memory), and holes, edges of d or f bands and compounds of Pb, Bi or Po weren't tested."}, "notes": ["Spin–orbit coupling is left out. Where an edge is made of the levels of Bi, other than s levels, it can change that carrier's mass severalfold, and the other values change with the mass.", "Masses are in electron masses, at the polar phonons' energy from each band edge, and α is the Fröhlich coupling. The model leaves out short-range forces, which can trap a carrier whatever its α.", "Here k is in the reciprocal vectors of the cell that is given.", "The remaining notes are on the crystal's structure and ground state.", "A real form can lie above another if it is made at high pressure or temperature. DFT can also misrank two forms, as r²SCAN puts rutile above anatase, and hcp Co above bcc.", "With spin–orbit coupling a gap in r²SCAN is usually too narrow, so it needn't be nearer the real one than the gap without."], "caution": "The crystal's structure or ground state is in some doubt; see the notes after the results.", "values": {"electron_frohlich_coupling": 2.62, "electron_polaron_binding_meV": 180, "electron_polaron_mass_m_e": 3.0, "hole_frohlich_coupling": 3.34, "hole_polaron_binding_meV": 233, "hole_polaron_mass_m_e": null, "mean_longitudinal_polar_phonon_meV": 66}, "structure": {"cell": {"a": 5.543, "b": 7.651, "c": 7.973, "alpha": 77.78, "beta": 89.75, "gamma": 92.86}, "sites": [["Bi", "2i", 0.2167, 0.1667, 0.1263], ["Bi", "2i", 0.2652, 0.122, 0.6281], ["Nb", "2i", 0.255, 0.6747, 0.1779], ["Nb", "2i", 0.2768, 0.6554, 0.6783], ["O", "2i", 0.0387, 0.8443, 0.6472], ["O", "2i", 0.0625, 0.4534, 0.7177], ["O", "2i", 0.0585, 0.894, 0.1765], ["O", "2i", 0.2009, 0.6705, 0.9515], ["O", "2i", 0.3434, 0.6807, 0.4473], ["O", "2i", 0.421, 0.4481, 0.2285], ["O", "2i", 0.46, 0.17, 0.8612], ["O", "2i", 0.4941, 0.1039, 0.322]], "relaxed_in": "r²SCAN", "starting_structure": "a measured one from the Crystallography Open Database"}, "ground_state": {"method": "r²SCAN", "program": "dft", "energy_above_hull_meV_per_atom": 8, "magnetic_order": "none"}, "notes_on_the_results": {"notes": ["ε∞ is 5.74 and ε₀ is 45.7, and 1/ε∞ − 1/ε₀, as a mean over directions, is 0.151. The longitudinal polar modes that screen most lie between 23 and 104 meV. One mean stands for them only roughly.", "Electrons, at Γ: the conductivity mass is 1.7, and α uses ⟨√m⟩² = 1.4. Summed over the polar modes, α is 2.62, and with a mean phonon of 66 meV the length √(ħ/2mω) is 6.5 Å. The polaron is bound by 180 meV, and its mass is 3.0. By direction and band, the masses run from about 0.84 to 3.2 or more, so one mass stands for them only roughly.", "Holes, at the zone-boundary point k = (0, 0.5, 0): the conductivity mass is 1.7, and α uses ⟨√m⟩² = 2.2. Summed over the polar modes, α is 3.34, and with a mean phonon of 67 meV the length √(ħ/2mω) is 5.1 Å. The polaron is bound by 233 meV, and its mass is 5.4. With the band's anisotropy, the coupling adds to the polaron's mass, to first order, as α = 4.88 would in a round band. By direction and band, the masses run from about 0.66 to 44 or more, so one mass stands for them only roughly. So heavy a carrier, with so short a length, may really be a small polaron, which this model doesn't describe. Many carriers would lie further from the edge than the band was followed, so the conductivity mass and the polaron's mass are rough. The band is no ellipsoid, and by a rough estimate its warping could change the polaron's mass by over a fifth. So the polaron's mass counts as no value. At Γ the valence bands are within 0.02 eV of this edge, which a parabola with that conductivity mass wouldn't be, so the holes' values are rough.", "Each band within 0.12 eV of an edge is calculated out to 0.4 Å⁻¹ from it, and interpolated smoothly between the calculated directions. The conductivity mass is from the carriers' mean squared speed in those bands, by Boltzmann's weights. Their kT is set to two fifths of the phonons' energy, so that a parabolic band's current would be carried at that energy.", "For the coupling and the range of masses, a band is taken as a parabola in each direction, which understates α and the polaron's mass where it flattens further out. Where it doesn't reach the phonons' energy, the parabola is fitted where it comes nearest to that, and is rough. In the coupling, a split-off band counts by its Boltzmann factor at 300 K, or is left out if it's over 0.04 eV away and flat in some direction. A polaron's mass is the conductivity mass times the factor that Feynman's whole solution gives for the ellipsoid that best fits its band.", "The remaining notes are on the crystal's structure and ground state.", "The crystal lies 8 meV per atom above another structure of this formula, a measured one (COD 1532718) in space group Pnna.", "Without spin–orbit coupling, a wide gap in r²SCAN of an oxide of Bi is typically within about 10% of the measured edge of absorption."]}, "run_times": {"this_property": ["r²SCAN DFPT Γ-point phonons, permittivity and Born charges with their ground state (24 atoms, 30 k-points, 192-point k-mesh for the field's response in a reduced basis): 20 min on 16 vCPUs (AMD EPYC).", "r²SCAN single point with band energies, 2 runs (24 atoms, 30 k-points, bands at 189 k-points): 18 to 29 s each on 16 vCPUs (AMD EPYC).", "r²SCAN single point with band energies (24 atoms, 30 k-points, bands at 1 k-point): 20 s on 4 vCPUs (Intel Xeon).", "Together these used 5.6 vCPU-hours."]}}